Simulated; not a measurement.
{"formula": "AgAl2Se4", "space_group": "I-4", "property": "electric field gradients and quadrupole couplings", "method": {"name": "r²SCAN+rVV10", "program": "dft", "known_error": "In our tests on 74 crystals, none a known magnet or with a U, 83 quadrupole couplings lay typically 10% from the measured ones, but small ones can be far off, and in four salts with nearly degenerate d orbitals Fe's Mössbauer splittings were mostly 1.6 to 3 times too large."}, "notes": ["The gradients are for atoms at rest. Vzz is the tensor's principal value of largest size. A coupling is the size of eQVzz/h, for the isotope's tabulated quadrupole moment Q (Stone, IAEA, INDC(NDS)-0833, 2021). A site's number counts its element's sites in the structure's order.", "The gradients are those of the magnetic state, whose order, uneven filling of the orbitals or slight distortion can give a site a gradient or an asymmetry that the structure's symmetry forbids. Where it makes a site's atoms differ, the largest is given. An NQR line leaves out the hyperfine field of that order, which would split it."], "caution": "Some of these results are doubtful; see the notes after them.", "values": {"sites": {"Ag": {"Vzz_1e21_V_per_m2": 0.94, "asymmetry": 0.0}, "Al1": {"Vzz_1e21_V_per_m2": 0.07, "asymmetry": 0.0, "Vzz_axis": "along c", "isotope": "27Al", "quadrupole_coupling_size_MHz": 0.26, "highest_NQR_line_MHz": 0.078}, "Al2": {"Vzz_1e21_V_per_m2": 0.95, "asymmetry": 0.0, "Vzz_axis": "along c", "isotope": "27Al", "quadrupole_coupling_size_MHz": 3.38, "highest_NQR_line_MHz": 1.01}, "Se": {"Vzz_1e21_V_per_m2": -9.46, "asymmetry": 0.27}}}, "structure": {"cell": {"a": 5.895, "c": 10.08}, "sites": [["Ag", "2a", 0, 0, 0], ["Al", "2b", 0, 0, 0.5], ["Al", "2c", 0, 0.5, 0.25], ["Se", "8g", 0.2365, 0.2316, 0.3642]], "relaxed_in": "r²SCAN+rVV10", "starting_structure": "a calculated one from the Alexandria database"}, "ground_state": {"method": "r²SCAN+rVV10", "program": "dft", "energy_above_hull_meV_per_atom": 96, "magnetic_order": "ferromagnetic", "kind_of_order_is_decided_in_this_method": false}, "notes_on_the_results": {"notes": ["By Löwdin's projections, Al1's p orbital along the axis of Vzz holds 0.55 electrons, and the two across it 0.56 each on average; Al2's p orbital along the axis of Vzz holds 0.55 electrons, and the two across it 0.57 each on average. These counts move charge from anions to cations, so they compare only between sites with like neighbours, and to about 0.03 electron. In our tests an imbalance of under 0.2 electron followed the gradient poorly.", "At Ag and Se, a coarser mesh of k-points may change the gradient by up to a quarter, or by 0.04 × 10²¹ V/m² where it is small.", "The remaining notes are on the crystal's structure and ground state.", "The magnetic order is undecided, since a rougher run with opposed spins, which are slight within the atomic spheres, ended near or below parallel spins and wasn't followed up. DFT often gives a metal weak moments that the real one lacks, so this one's may not be real."]}, "run_times": {"this_property": ["r²SCAN+rVV10 single point with electric field gradients, 2 runs (7 atoms, spin-polarised): 57 s (1,024 k-points) and 1.8 min (2,304 k-points) on 16 vCPUs (AMD EPYC).", "r²SCAN+rVV10 single point (7 atoms, 576 k-points, spin-polarised): 42 s on 16 vCPUs (AMD EPYC).", "Together these used 54 vCPU-minutes."]}}